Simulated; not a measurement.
{"formula": "RbCrIO6", "space_group": "C2", "property": "altermagnetism and spin splitting", "method": {"name": "r²SCAN", "program": "dft", "known_error": "Its classing of a given order agreed with a second analysis for all 137 antiferromagnets in our tests, so it is as sure as the calculated order and structure."}, "notes": ["These values belong to the calculated collinear order, which may well not be the real one, and another order would have others.", "In the calculated order, spins are opposed in half of the Cr–Cr pairs at 5.05 Å and in all at 5.16 Å. The real crystal's pattern can be another.", "The values leave out spin–orbit coupling.", "The remaining notes are on the crystal's structure and ground state.", "r²SCAN can choose the wrong magnetic order, or give one to a crystal that really has none."], "caution": "The crystal's structure or ground state is in some doubt; see the notes after the results.", "values": {"is_altermagnet": false, "largest_spin_moment_within_a_sphere_μB": 1.62}, "structure": {"cell": {"a": 5.165, "b": 8.669, "c": 6.369, "beta": 91.27}, "sites": [["Rb", "2a", 0, 0, 0], ["Cr", "2b", 0, 0.6754, 0.5], ["I", "2b", 0, 0.3318, 0.5], ["O", "4c", 0.1123, 0.4971, 0.6684], ["O", "4c", 0.189, 0.1921, 0.6681], ["O", "4c", 0.1979, 0.8023, 0.6698]], "relaxed_in": "r²SCAN", "starting_structure": "a calculated one from the Alexandria database"}, "ground_state": {"method": "r²SCAN", "program": "dft", "energy_above_hull_meV_per_atom": 67, "magnetic_order": "antiferromagnetic"}, "notes_on_the_results": {"notes": ["It isn't an altermagnet, since a translation takes one spin's atoms to the other's, which makes the two spins' bands the same at every k-point. None of the orders that were searched is one.", "The remaining notes are on the crystal's structure and ground state.", "Without a U, the gap in r²SCAN of a compound with moments on an open d shell can be several times too narrow."]}}